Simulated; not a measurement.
{"formula": "SiSb2", "space_group": "Pbam", "property": "Mössbauer parameters", "of": {"nucleus": "121Sb"}, "method": {"name": "r²SCAN+rVV10", "program": "dft", "known_error": "In our tests its isomer shifts missed 16 measured ones by 0.5 mm/s on average, and its quadrupole couplings missed 83 measured ones of various elements, three of them Sb's, by 10% in the median."}, "notes": ["The parameters are for atoms at rest. Velocities are for the γ ray of 37.13 keV. The coupling is eQVzz, for the ground level's tabulated quadrupole moment Q of −543 mb (Stone, IAEA, INDC(NDS)-0833, 2021). A site's number counts its element's sites in the structure's order.", "The isomer shift is against InSb, from the density at the nucleus by a straight line that is fitted to the measured shifts of 16 sites. In our tests that line put InSb itself at +0.47 mm/s, and not at zero. How well it ranks similar crystals hasn't been tested.", "Spin–orbit coupling is left out, which can move the gradients at and beside Sb. In our tests it moved some heavy elements' by next to nothing, and Bi's in Bi₂Se₃ by over half.", "The remaining notes are on the crystal's structure and ground state.", "Without spin–orbit coupling, a narrow gap in r²SCAN+rVV10 of a compound of Sb, Te, Hg or Tl can be too wide as well as too narrow."], "values": {"sites": {"Sb1": {"isomer_shift_mm_per_s": -1.53, "quadrupole_coupling_mm_per_s": 6.48, "Vzz_1e21_V_per_m2": -14.8, "asymmetry": 0.04, "Vzz_axis": "at 51° to its shortest bond (to Si)"}, "Sb2": {"isomer_shift_mm_per_s": -2.16, "quadrupole_coupling_mm_per_s": 7.82, "Vzz_1e21_V_per_m2": -17.8, "asymmetry": 0.21, "Vzz_axis": "at 41° to its shortest bond (to Si)"}, "Sb3": {"isomer_shift_mm_per_s": -1.19, "quadrupole_coupling_mm_per_s": 7.08, "Vzz_1e21_V_per_m2": -16.2, "asymmetry": 0.08, "Vzz_axis": "at 60° to its shortest bond (to Si)"}, "Sb4": {"isomer_shift_mm_per_s": -2.3, "quadrupole_coupling_mm_per_s": 7.35, "Vzz_1e21_V_per_m2": -16.8, "asymmetry": 0.36, "Vzz_axis": "at 49° to its shortest bond (to Si)"}}, "mean_isomer_shift_mm_per_s": -1.8}, "structure": {"cell": {"a": 10.831, "b": 16.053, "c": 4.067}, "sites": [["Si", "4g", 0.0897, 0.1381, 0], ["Si", "4h", 0.1898, 0.7615, 0.5], ["Sb", "4g", 0.1633, 0.2903, 0], ["Sb", "4g", 0.2727, 0.0331, 0], ["Sb", "4h", 0.0533, 0.8957, 0.5], ["Sb", "4h", 0.0849, 0.6127, 0.5]], "relaxed_in": "r²SCAN+rVV10", "starting_structure": "a guess, made by putting other elements into another crystal's structure, and relaxing or resizing it with learned potentials"}, "ground_state": {"method": "r²SCAN+rVV10", "program": "dft", "energy_above_hull_meV_per_atom": 102, "magnetic_order": "none"}, "notes_on_the_results": {"notes": ["By Löwdin's projections, Sb2's valence shell holds 1.75 s and 3.19 p electrons, of which the p orbital along the axis of Vzz holds 1.22 electrons, and the two across it 0.98 each on average; Sb3's valence shell holds 1.65 s and 3.25 p electrons, of which the p orbital along the axis of Vzz holds 1.26 electrons, and the two across it 0.99 each on average; Sb4's valence shell holds 1.76 s and 3.20 p electrons, of which the p orbital along the axis of Vzz holds 1.23 electrons, and the two across it 0.99 each on average. These counts move charge from anions to cations, so they compare only between sites with like neighbours, and to about 0.03 electron. In our tests such counts followed large changes of a gradient, but not always those of about 10%. In a few test crystals an s electron was worth about −19 mm/s of shift, and a p electron +1."]}, "run_times": {"this_property": ["r²SCAN+rVV10 single point with electric field gradients (24 atoms, 60 k-points): 15 s on 16 vCPUs (AMD EPYC).", "r²SCAN+rVV10 single point (24 atoms, 60 k-points): 24 s on 16 vCPUs (AMD EPYC).", "Together these used 10 vCPU-minutes."]}}